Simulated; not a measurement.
{"formula": "KCmGeSe4", "space_group": "P2_1", "property": "altermagnetism and spin splitting", "method": {"name": "r²SCAN+rVV10", "program": "dft", "known_error": "Its classing of a given order agreed with a second analysis for all 137 antiferromagnets in our tests, and r²SCAN overstated the largest splitting by 40% in the one metal that we set against photoemission (Yang et al., arXiv:2405.12575)."}, "notes": ["These values belong to the calculated collinear order, which may well not be the real one, and another order would have others.", "The remaining notes are on the crystal's structure and ground state.", "Nearly all the compounds of Cm from which the hull is built are copies of like elements' compounds, so a missing competing phase is likelier than usual.", "The gap in r²SCAN+rVV10 is typically 20 to 30% too narrow, by our tests.", "With spin–orbit coupling a gap in r²SCAN+rVV10 is usually too narrow, so it needn't be nearer the real one than the gap without.", "r²SCAN+rVV10 can choose the wrong magnetic order, or give one to a crystal that really has none."], "caution": "Some of these results are doubtful; see the notes after them.", "structure": {"cell": {"a": 6.791, "b": 7.003, "c": 8.835, "beta": 107.95}, "sites": [["K", "2a", 0.2486, 0, 0.4391], ["Cm", "2a", 0.2683, 0.0066, 0.946], ["Ge", "2a", 0.2817, 0.4719, 0.1807], ["Se", "2a", 0.0702, 0.41, 0.9192], ["Se", "2a", 0.081, 0.4678, 0.3509], ["Se", "2a", 0.4643, 0.73, 0.77], ["Se", "2a", 0.4896, 0.7472, 0.2147]], "relaxed_in": "r²SCAN+rVV10", "starting_structure": "a guess, made by putting other elements into another crystal's structure, with its cell estimated from like compounds, by learned potentials and a fit to DFT's volumes"}, "values": {"is_altermagnet": true, "largest_spin_moment_within_a_sphere_μB": 6.79, "wave_type": "d", "mean_splitting_in_the_top_1_eV_of_filled_states_eV": 0.022, "mean_splitting_in_the_bottom_1_eV_of_empty_states_eV": 0.008, "largest_splitting_in_those_filled_states_eV": 0.1, "is_clearly_below_other_sorts_of_order": false, "best_other_order_less_best_altermagnet_meV_per_magnetic_atom": -0.2}, "ground_state": {"method": "r²SCAN+rVV10", "program": "dft", "energy_above_hull_meV_per_atom": 0, "magnetic_order": "antiferromagnetic"}, "notes_on_the_results": {"notes": ["In the calculated order, spins are opposed in all of the Cm–Cm pairs at 4.61 Å and in all at 5.35 Å. The real crystal's pattern can be another.", "It is an altermagnet, of d-wave type. No translation or inversion takes one spin's atoms to the other's, but a twofold screw rotation does. So the two spins' bands are split, with a sign that changes across two surfaces through Γ. Of the orders that were searched, the best that isn't an altermagnet lies within 0.5 meV per Cm of it, which is too close to rank. That compares the best order of each sort on the structure and k-points of the search's rougher runs, and so leaves out what each gains by relaxing. An order that alternates from cell to cell is no altermagnet. For each of the 7 distinct ways to double the cell, the one that is most like this order was also run, with no atom moved from this order's own relaxed structure. The lowest of those, which alternates across the (1 0 −1) planes, lies within 0.5 meV per Cm of it, which is too close to rank. The energy that is given for the best other order counts the lowest of the doubled cells too.", "The splittings leave out spin–orbit coupling, and are between each band and the same band of the other spin at its k-point. A mean splitting is over a mesh of 251 k-points that is skewed to keep off the planes where symmetry allows no splitting. The largest splitting found in the top 1 eV of the filled states is 0.100 eV, between −0.91 and −0.81 eV from the valence top, at a point near k = (0.3, 0.25, 0.31). Bands are paired in order of energy, which understates a splitting where they cross. Here k is in the reciprocal axes of the conventional cell."]}, "run_times": {"this_property": ["r²SCAN+rVV10 single point with band energies (14 atoms, 96 k-points, bands at 125 k-points, spin-polarised): 6.8 min on 16 vCPUs (Intel Xeon).", "r²SCAN+rVV10 single point, 8 runs (spin-polarised): from 87 s (14 atoms, 48 k-points) to 3.9 min (28 atoms, 24 k-points) on 16 vCPUs (Intel Xeon), summing to 22 min.", "Together these used 7.6 vCPU-hours."]}}